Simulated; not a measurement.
{"molecule": "GeCl2(OMe2)", "what": "The cross section and rate for the ionisation of dichloro(dimethyl ether)germanium by electrons, with its polarisability, in the gas", "formula": "C2H6Cl2GeO", "ligands": {"OMe2": "dimethyl ether"}, "about": "Each species is calculated as one molecule in vacuum, in its lowest form found. Molecules are chosen to fill series, and some have never been made.", "series": ["The ions of MCl2(OMe2), in the gas", "The ions of GeCl2L (L neutral), in the gas"], "method": {"structure": "The lowest form found of the neutral, a singlet, from starts that the learned potential OrbMol-v2 proposed. It was relaxed in ωB97X-D3(BJ), in PySCF.", "cross_section": "The binary-encounter-Bethe (BEB) model of Kim and Rudd (Phys. Rev. A 50, 3954), a formula with no fitted constant, on the binding and kinetic energies of Hartree–Fock orbitals from PySCF 2.15.1. Those are in def2-TZVP. The level with the largest share (94%) of the orbital that ωB97X-D3(BJ)'s ion lacks is moved to ωB97M-V's vertical ionisation energy, as is any that lies above that, and the others keep Hartree–Fock's energies, which are often too deep. The rates depend strongly on those levels, so they're rougher than the peak. It's the total over all the ions that a collision gives, but leaves out excitation followed by autoionisation. Orbitals of like energies are listed together. Atoms beyond Ne have that basis uncontracted, and SBKJC core potentials, after Huo and Kim (Chem. Phys. Lett. 319, 576). Ionisation from those cores is left out.", "on_G₀W₀'s_levels": "The same sum, on ωB97X-D3(BJ)'s orbitals in that basis, with their binding energies from PySCF's G₀W₀ (density-fitted, by analytic continuation), and with no level moved. Each estimates a band of the photoelectron spectrum, without spin–orbit coupling, though beyond about 20 eV a real band often breaks up into satellites. Levels that DFT puts deeper than 40 eV only keep DFT's energies, and are marked so. A level's make-up is Löwdin's, in the free atoms' orbitals.", "dipole_and_polarisability": "ωB97M-V without its VV10 term, in PySCF, with all electrons in x2c-TZVPPall and diffuse functions. The polarisability is the electronic part alone, from the dipole in small static fields."}, "checks_against_measurements": ["On 13 measured peak cross sections of main-group molecules (etchants, CO2 and halides of Si, Ga, Ge and Sn), BEB on Hartree–Fock's levels is off by a mean of 1.54 Å² (20.6%), and it misses the limits that were set beforehand (20% in values, 50% in their differences, and 85% of those with the right sign). Its mean signed error is -9.8%, and its largest is 3.71 Å². Its differences between related molecules are 38% off, and 10 of the 11 that are clearly not zero have the right sign. On those 13, BEB on G₀W₀'s levels is off by 22.7%, and misses the limits too. On 7 more (alcohols, oxides of nitrogen and C2H2), which are too few to judge, the two are off by 12.5% and 20.6%, or 16.1% and 19.5% with a rough value for SiMe4.", "The rates, and the cross sections away from the peak, aren't checked.", "On 240 measured photoelectron bands up to 20 eV, of 50 small closed-shell molecules with no metal (matched in order), G₀W₀ is off by a mean of 0.24 eV (1.6%) and at most 1.0 eV, which passes the limit of 3% that was set beforehand. On 58 measured first bands of closed shells, many with heavy atoms, G₀W₀ is off by a mean of 0.15 eV (1.3%) and at most 0.5 eV, which passes the limit of 3% that was set beforehand. Radicals' aren't checked.", "On 16 measured polarisabilities (of hydrides, halides, three metallocenes and OsO4), ωB97M-V is off by a mean of 0.31 Å³ (3.6%), which passes the limit of 6% that was set beforehand, as do its trends. It had no case like this one, so this counts as unchecked."], "vertical_ionisation_energy_eV": {"ωB97M-V": 9.38, "PBE0-D3(BJ)": 9.24, "r²SCAN-D4": 9.17, "B2GP-PLYP-D3(BJ)": 9.33, "CCSD(T)": 9.45}, "Hartree–Fock_orbitals_[binding_eV,kinetic_eV,electrons]": [[9.6, 19.8, 2, "moved to the ionisation energy"], [11.4, 24.3, 2], [11.9, 23.4, 2], [12.2, 24.7, 2], [12.7, 20.7, 2], [13.2, 35.1, 2], [13.6, 36.0, 2], [14.9, 41.5, 2], [15.6, 33.5, 2], [16.2, 28.4, 2], [17.2, 18.9, 2], [18.7, 43.9, 2], [19.3, 37.3, 2], [20.1, 33.8, 2], [25.2, 41.8, 2], [27.6, 40.4, 2], [28.4, 14.9, 2], [29.1, 13.3, 2], [39.1, 68.2, 2], [307.7, 436.0, 4], [561.5, 794.4, 2]], "BEB_cross_section_Å²": {"10 eV": 0.124, "12 eV": 0.612, "15 eV": 2.46, "20 eV": 6.08, "30 eV": 11.4, "50 eV": 15.7, "70 eV": 16.5, "100 eV": 16.0, "200 eV": 12.5, "500 eV": 7.25, "1000 eV": 4.37}, "its_peak": {"eV": 72, "Å²": 16.5}, "BEB_rate_coefficient_for_Maxwellian_electrons_m³_per_s": {"kT = 2 eV": {"value": 4.1e-16, "with_the_methods'_highest_and_lowest_ionisation_energies": [4e-16, 4.4e-16]}, "kT = 3 eV": {"value": 3.3e-15, "with_the_methods'_highest_and_lowest_ionisation_energies": [3.3e-15, 3.5e-15]}, "kT = 5 eV": {"value": 2.2e-14, "with_the_methods'_highest_and_lowest_ionisation_energies": [2.2e-14, 2.3e-14]}, "kT = 10 eV": {"value": 1.1e-13, "with_the_methods'_highest_and_lowest_ionisation_energies": [1.1e-13, 1.2e-13]}}, "on_G₀W₀'s_levels": {"G₀W₀_levels_[binding_eV,kinetic_eV,electrons,make-up]": [[9.5, 21.4, 2, "45% Cl 3p, 27% Ge 4s"], [10.7, 24.5, 2, "99% Cl 3p"], [11.1, 23.8, 2, "98% Cl 3p"], [11.4, 30.2, 2, "78% Cl 3p"], [11.9, 27.6, 2, "70% Cl 3p"], [12.0, 39.3, 2, "35% Cl 3p, 34% O 2p"], [12.7, 23.8, 2, "73% Cl 3p"], [13.8, 42.8, 2, "34% O 2p, 24% C 2p"], [14.8, 33.6, 2, "54% C 2p, 35% H 1s"], [15.4, 28.9, 2, "59% C 2p, 36% H 1s"], [16.1, 20.3, 2, "31% Ge 4s, 28% Cl 3p"], [17.5, 44.9, 2, "39% C 2p, 37% O 2p"], [17.6, 34.9, 2, "45% C 2p, 31% O 2p"], [18.2, 30.8, 2, "31% O 2p, 24% C 2p"], [22.5, 42.8, 2, "34% H 1s, 34% C 2s"], [23.8, 15.5, 2, "87% Cl 3s"], [24.5, 13.3, 2, "80% Cl 3s"], [24.6, 41.5, 2, "45% C 2s, 27% H 1s"], [33.4, 68.3, 2, "61% O 2s"], [281.6, 435.5, 4, "99% C 1s", "DFT's"], [525.1, 793.8, 2, "100% O 1s", "DFT's"]], "BEB_cross_section_Å²": {"10 eV": 0.0979, "12 eV": 0.84, "15 eV": 3.19, "20 eV": 7.39, "30 eV": 13.3, "50 eV": 17.8, "70 eV": 18.6, "100 eV": 17.8, "200 eV": 13.8, "500 eV": 7.96, "1000 eV": 4.78}, "its_peak": {"eV": 69, "Å²": 18.6}, "BEB_rate_coefficient_for_Maxwellian_electrons_m³_per_s": {"kT = 2 eV": 5.1e-16, "kT = 3 eV": 4.2e-15, "kT = 5 eV": 2.7e-14, "kT = 10 eV": 1.3e-13}, "agreement": "Its first level, at 9.47 eV, is 1% above ωB97M-V's vertical ionisation energy. Its peak is 12% above that on Hartree–Fock's levels, and its rate at kT = 3 eV is 25% above theirs."}, "in_ωB97M-V": {"dipole_moment_D": 4.87, "mean_polarisability_Å³": 13.9}, "atoms_in_ωB97X-D3(BJ)_Å": "Ge 0.000 0.000 0.000; Cl 0.727 2.105 0.071; Cl -1.190 0.122 -1.860; C 2.146 0.118 -2.328; O 1.814 -0.555 -1.104; C 2.928 -0.624 -0.209; H 2.951 -0.433 -2.820; H 2.453 1.144 -2.115; H 1.251 0.116 -2.944; H 2.590 -1.144 0.687; H 3.266 0.383 0.050; H 3.735 -1.188 -0.682", "run_times": ["ωB97X-D3(BJ) relaxations of a neutral species, with its vibrations, and its single points in four functionals and with spin–orbit coupling, and its ions at that structure, its Hartree–Fock orbitals and its dipole in small fields, in PySCF (12 atoms): 825 s on 8 vCPUs (AMD EPYC).", "ωB97X-D3(BJ) single points of a neutral and its cation, with the neutral's Hartree–Fock orbitals and G0W0 levels, in PySCF (12 atoms): 121 s on 4 vCPUs (Intel Xeon)."]}